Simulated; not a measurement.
{"material": "amorphous B₅₆Zn₂₁Si₁₅K₈ oxide", "family": "silicate glasses and oxynitrides", "design": {"base": "B", "second": "Si", "second_percent": 15, "third": "Zn", "third_percent": 21, "fourth": "K", "fourth_percent": 8, "nitrogen": 0}, "nominal_atomic_percent": {"B": 23.43, "K": 3.35, "O": 58.16, "Si": 6.28, "Zn": 8.79}, "method": "One cell of this glass, which learned potentials quenched from the melt and DFT then relaxed. One cell's values scatter about the glass's. Springs kept the hot anions from pairing. So fast a quench leaves more disorder than a real glass has, and the composition may really crystallise or unmix. VASP then calculated the cells in r²SCAN+rVV10 at one k-point, without spin. A cell counts as relaxed if no force is over 0.15 eV/Å. A learned potential proposes how the ions follow a strain or a field, and directions in which it slides are pinned. That can leave one cell's modulus a fifth too high. The moduli are Voigt's averages, an upper bound. Neighbours are counted within 1.32 times the cation's usual distance to its three nearest anions, and their means are over the cations. The mean bond length averages each kind of bond's median. The formation energy is from the elements' crystals and molecules, whose runs had their own cutoff and k-meshes, with no correction. The electrons' responses are plain r²SCAN's. The spectrum is of independent electrons on a finer mesh, with the empty bands raised by HSE06's shift. Tauc's line is fitted where α is 30,000 to 200,000 per cm, and no gap is given where it ends well below the cells' lowest transitions. The index is at 633 nm, from ε∞ in a finite field, with that spectrum's dispersion.", "check_against_measurements": {"summary": "Against measurements on dense films and bulk glasses of oxides and oxynitrides, this method's mean error, and its root-mean-square error in a change, were: density 1% low and 5% (45 cases); Young's modulus 18% low and 21% (29 cases); index 1% high and 3% (34 cases); dielectric constant κ 3% low and 37% (76 cases); Tauc gap 13% low and 23% (31 cases, and 1 with no value). Over amorphous materials of all sorts, they were 1% high and 2% for 50 bond lengths, and 1% high and 13% for 53 coordination numbers. No formation energy or thermal conductivity was compared.", "properties": {"density": {"bar": "met", "least_change_taken_as_resolved": "12%"}, "Young's modulus": {"bar": "missed, with an error in a change of 21% (23% among films), against a bar of 11% and 64% for predicting no change", "least_change_taken_as_resolved": "26%"}, "refractive index": {"bar": "missed, with an error in a change of 4.1% among films, against a bar of 3.5% and 19% for predicting no change", "least_change_taken_as_resolved": "7%"}, "dielectric constant κ": {"bar": "missed, with an error in a change of 37% (45% among films), against a bar of 15% and 90% for predicting no change", "least_change_taken_as_resolved": "57%"}, "Tauc gap": {"bar": "missed, with an error in a change of 23%, against a bar of 9% and 39% for predicting no change", "least_change_taken_as_resolved": "26%"}, "mean bond length": {"bar": "missed, with an error in a change of 2.7% among films, against a bar of 2% and 22% for predicting no change", "least_change_taken_as_resolved": "4%"}, "mean coordination number": {"bar": "missed, with an error in a change of 13% (15% among films), against a bar of 10% and 69% for predicting no change", "least_change_taken_as_resolved": "17%"}}}, "atoms_in_the_cell": {"B": 23, "K": 3, "O": 57, "Si": 6, "Zn": 9}, "density_g_per_cm3": 2.699, "youngs_modulus_gpa": 38.384, "mean_coordination": 3.854, "mean_bond_length_angstrom": 1.807, "formation_energy_ev_per_atom": -2.388, "static_dielectric_constant": 5.196, "refractive_index": 1.557, "tauc_gap_ev": 5.721, "bulk_modulus_gpa": 24.356, "shear_modulus_gpa": 15.51, "electronic_dielectric_constant": 2.392, "hse06_gap_between_levels_at_gamma_ev": 5.249, "failures": [], "structure_from_the_learned_potential": {"cubic_cell_side_angstrom": 10.862, "positions_angstrom": {"B": [[5.399, 9.207, 3.448], [4.54, 1.093, 9.523], [4.72, 4.839, 3.64], [5.943, 5.646, 1.708], [0.351, 9.05, 4.91], [1.955, 7.368, 4.719], [9.206, 8.903, 1.558], [1.681, 4.648, 10.616], [10.122, 9.563, 6.94], [2.793, 0.097, 7.791], [2.586, 0.528, 2.621], [5.298, 9.581, 10.054], [2.341, 6.335, 8.823], [0.084, 3.546, 5.155], [9.698, 10.519, 3.495], [8.731, 1.577, 9.291], [0.387, 1.207, 2.074], [4.446, 3.674, 5.82], [7.961, 4.636, 0.856], [5.32, 5.058, 7.686], [2.709, 8.715, 8.171], [8.644, 3.096, 6.18], [8.38, 5.438, 5.588]], "K": [[0.341, 7.239, 0.137], [8.462, 2.844, 3.059], [2.338, 3.048, 8.096]], "O": [[4.916, 0.507, 5.744], [5.734, 4.993, 8.98], [4.689, 3.948, 7.128], [9.24, 2.702, 9.125], [8.47, 6.689, 6.187], [7.289, 3.556, 0.452], [4.503, 2.279, 10.101], [4.24, 9.074, 10.762], [9.804, 2.848, 5.517], [2.138, 9.954, 8.448], [7.91, 1.946, 6.404], [5.411, 0.058, 9.839], [0.486, 3.467, 3.903], [10.374, 1.683, 1.114], [3.039, 0.675, 3.895], [0.829, 3.929, 9.9], [9.706, 10.859, 6.807], [9.386, 8.72, 7.76], [8.918, 10.083, 2.284], [2.525, 5.586, 9.953], [5.017, 5.456, 0.761], [8.242, 6.925, 8.937], [7.285, 10.322, 6.018], [8.336, 0.417, 9.643], [8.17, 4.344, 6.445], [2.933, 10.358, 1.824], [1.763, 1.557, 2.064], [2.199, 7.675, 8.961], [5.369, 8.78, 4.812], [9.509, 7.731, 2.062], [9.294, 9.192, 0.19], [2.42, 0.476, 6.502], [9.305, 4.687, 1.086], [10.569, 6.267, 7.673], [4.888, 8.603, 2.385], [3.516, 2.698, 5.521], [3.587, 4.538, 2.997], [2.233, 5.736, 7.581], [0.331, 9.044, 6.304], [1.487, 8.608, 4.293], [0.697, 4.191, 6.226], [5.709, 5.623, 3.058], [0.936, 6.593, 5.317], [6.021, 10.451, 3.493], [3.194, 6.925, 4.608], [3.707, 0.883, 8.407], [0.057, 0.326, 3.023], [5.492, 6.277, 7.103], [8.863, 0.59, 4.263], [10.064, 9.412, 4.307], [5.11, 4.357, 4.865], [2.599, 7.701, 1.438], [6.272, 8.713, 9.604], [8.539, 5.216, 4.284], [3.702, 8.612, 7.307], [1.759, 4.696, 1.112], [7.297, 5.802, 1.366]], "Si": [[0.88, 5.734, 6.661], [3.603, 8.919, 1.387], [5.951, 10.313, 5.151], [3.442, 1.086, 5.4], [8.519, 0.526, 5.834], [9.142, 7.044, 7.619]], "Zn": [[5.561, 3.779, 10.474], [1.927, 3.626, 2.752], [3.268, 5.933, 1.512], [9.186, 0.269, 0.584], [6.259, 6.865, 8.96], [8.185, 8.971, 9.489], [10.155, 3.381, 10.813], [4.366, 7.364, 6.011], [8.829, 6.207, 2.767]]}}, "structure_relaxed_by_dft": {"cubic_cell_side_angstrom": 10.778, "positions_angstrom": {"B": [[5.336, 9.089, 3.417], [4.502, 1.076, 9.513], [4.651, 4.907, 3.605], [5.9, 5.699, 1.678], [0.374, 8.981, 4.857], [1.955, 7.294, 4.628], [9.179, 8.853, 1.549], [1.678, 4.567, 10.463], [10.102, 9.485, 6.908], [2.758, 0.09, 7.751], [2.555, 0.524, 2.58], [5.264, 9.487, 10.0], [2.356, 6.261, 8.706], [0.057, 3.486, 5.084], [9.603, 10.46, 3.483], [8.599, 1.6, 9.159], [0.372, 1.244, 2.059], [4.435, 3.676, 5.771], [7.933, 4.671, 0.882], [5.349, 4.969, 7.668], [2.645, 8.658, 8.133], [8.518, 3.07, 6.179], [8.249, 5.406, 5.57]], "K": [[0.193, 7.016, 0.041], [8.443, 2.825, 3.008], [2.377, 3.012, 8.016]], "O": [[4.901, 0.481, 5.694], [5.843, 4.86, 8.931], [4.726, 3.861, 7.088], [9.082, 2.744, 9.031], [8.363, 6.654, 6.176], [7.264, 3.556, 0.557], [4.418, 2.268, 10.091], [4.181, 8.96, 10.65], [9.679, 2.851, 5.504], [2.046, 9.888, 8.402], [7.828, 1.899, 6.445], [5.389, 0.062, 9.852], [0.414, 3.391, 3.813], [10.276, 1.715, 1.092], [3.012, 0.635, 3.856], [0.789, 3.909, 9.727], [9.678, 0.003, 6.785], [9.363, 8.637, 7.725], [8.836, 10.025, 2.268], [2.574, 5.474, 9.809], [5.002, 5.487, 0.704], [8.246, 6.833, 8.941], [7.249, 10.172, 6.018], [8.252, 0.427, 9.533], [8.007, 4.31, 6.419], [2.86, 10.277, 1.761], [1.753, 1.578, 2.039], [2.149, 7.588, 8.888], [5.325, 8.653, 4.792], [9.509, 7.688, 2.059], [9.276, 9.14, 0.178], [2.402, 0.504, 6.462], [9.284, 4.741, 1.07], [10.511, 6.174, 7.575], [4.78, 8.515, 2.362], [3.537, 2.686, 5.42], [3.566, 4.519, 2.92], [2.268, 5.698, 7.445], [0.389, 8.968, 6.253], [1.497, 8.54, 4.21], [0.749, 4.11, 6.122], [5.636, 5.702, 3.022], [0.914, 6.516, 5.199], [5.999, 10.317, 3.466], [3.196, 6.84, 4.563], [3.692, 0.831, 8.387], [0.039, 0.374, 3.022], [5.426, 6.232, 7.148], [8.753, 0.597, 4.262], [9.982, 9.352, 4.294], [5.024, 4.473, 4.856], [2.481, 7.627, 1.382], [6.251, 8.634, 9.55], [8.43, 5.183, 4.266], [3.659, 8.597, 7.278], [1.739, 4.605, 1.039], [7.262, 5.847, 1.358]], "Si": [[0.899, 5.657, 6.549], [3.509, 8.829, 1.346], [5.926, 10.176, 5.127], [3.432, 1.072, 5.345], [8.452, 0.499, 5.841], [9.093, 6.967, 7.591]], "Zn": [[5.54, 3.721, 10.455], [1.913, 3.606, 2.73], [3.217, 5.888, 1.411], [9.109, 0.294, 0.557], [6.255, 6.763, 9.003], [8.147, 8.947, 9.407], [10.057, 3.385, 10.705], [4.31, 7.293, 6.022], [8.767, 6.222, 2.804]]}}, "run_times": ["melt and quench on the learned potential PET-MAD-S 1.6 (with VASP's single points, to correct its pressure), 6 runs (98 to 102 atoms): 7,270 to 8,060 s each on 4 vCPUs (AMD EPYC).", "r²SCAN+rVV10 relaxation in VASP, 6 runs (98 to 102 atoms): 639 to 3,858 s each on 16 vCPUs (AMD EPYC, Intel Xeon).", "r²SCAN response to a field in VASP, 4 runs (98 to 102 atoms): 689 to 2,084 s each on 16 vCPUs (AMD EPYC, Intel Xeon).", "r²SCAN+rVV10 force constants in VASP, 4 runs (98 to 102 atoms): 929 to 1,982 s each on 16 vCPUs (AMD EPYC, Intel Xeon).", "r²SCAN+rVV10 elastic constants in VASP, 6 runs (98 to 102 atoms): 1,375 to 2,979 s each on 16 vCPUs (AMD EPYC, Intel Xeon).", "HSE06 levels in VASP, 4 runs (98 to 102 atoms): 129 to 182 s each on 16 vCPUs (AMD EPYC, Intel Xeon).", "r²SCAN optical spectrum in VASP, 4 runs (98 to 102 atoms): 469 to 864 s each on 16 vCPUs (AMD EPYC, Intel Xeon)."]}